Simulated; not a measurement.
{"step": "MoO(acac)* → Mo(acac)* + O*", "abbreviations": {"acac": "acetylacetonate, C5H7O2"}, "face": "Mo(110)", "about": "Part of a network of reactions for the thermal atomic layer deposition of Mo on itself. The slab was cut from the crystal at rev-vdW-DF2's lattice (a = 3.149 Å), and is 6.7 Å thick, with its lowest 50% of atoms held. In rev-vdW-DF2's tests of this slab with Cl, CO and an adatom, a finer k-mesh than the energies' moved an energy of adsorption by up to 0.03 eV (1.5%), a wider cell (where the site was the same) by 0.02 eV (0.8%), and more held layers by 0.02 eV (0.9%), where the percentages are of those energies' mean size. ", "method": "Plane-wave PAW DFT in our DFT code. rev-vdW-DF2 made the structures and vibrations, from starts that learned potentials proposed, and r²SCAN+rVV10, optB88-vdW and RPBE are single points on those structures. optB88-vdW is close kin to rev-vdW-DF2, so their agreement shows little, and RPBE has no dispersion, so it binds large fragments too weakly. A star marks what is adsorbed. Each fragment is alone in its cell on a clean face, where a film that grows is crowded and rough. Energies are electronic, with no zero-point energy unless they say so. The slab is Mo64, with its lowest 32 atoms held, in a cell of 1.12 nm² by 25 Å, with a dipole correction. Its k-mesh is 2×2 shifted for structures and 3×3 for energies, which are extrapolated from a Gaussian smearing of 0.2 eV. Each energy had a search for lower electronic states. rev-vdW-DF2's also tested for a magnet, and the other methods have spin only where it found one. Wavenumbers are with the slab held still, so by the reduced mass the stretch of a bond to one of its atoms is too low, by up to about half where that atom is much the lighter. Reactants and products are each at their lowest found, and apart, from runs that aren't among those timed here. Atoms count as bonded within 1.22 times the sum of their covalent radii plus 0.1 Å, and hollows of different stacking aren't told apart.", "search": "The learned potential PET-MAD began 18 scans and 40 guesses with the bonds half made, and refined the lowest, which it also tried at 24 other places. Another learned potential climbed from 32 copies of the lowest tops. A second search began from a low pose of MoO(acac)* that DFT had relaxed, and DFT also tried pulling that apart. DFT tried 5 of the lowest paths, and a lower one may exist. Moves between sites and conformers are taken to be faster than the step. One calculator jumped between all these structures, which is the likely cause of any warning on its trajectory's energy.", "known_errors": ["Against 15 barriers of small molecules on Ru, Rh, Ir and NiAl, derived from measurements (three are those of functionals that match molecular beams, one of them RPBE), the mean absolute error was 0.41 eV (46% of the mean size) in rev-vdW-DF2, 0.50 (55%) in r²SCAN+rVV10, 0.35 (39%) in optB88-vdW and 0.16 (18%) in RPBE. On average rev-vdW-DF2 put the 7 from the gas 0.56 eV (77%) too low, the 5 splittings on the surface 0.29 eV (31%) too low and the 3 recombinations 0.28 eV (22%) too high. In rev-vdW-DF2, 29 differences between them of over 0.2 eV (0.87 on average) were 58% off, and 86% had the right sign. So rev-vdW-DF2 missed our pass mark (0.2 eV and 25%, with differences under 50% off and 85% right in sign). RPBE met it. Trends between faces are barely tested. No measured case had a halogen, a precursor or a large ligand, or was on Mo or a silicide.", "In all 26 whole reactions that were checked against tabulated enthalpies (of metal halides, carbonyls and RuO₄), all four methods put the way from the gaseous precursor to the film too far uphill, by a mean 1.6 to 1.9 eV a molecule (47% to 57% of the mean size). Their spread doesn't show this error, and how it's shared among the steps is unknown.", "A random 162 steps were searched again on PET-MAD alone, about three times as hard and from another seed. In rev-vdW-DF2 its top was over 0.1 eV lower (about 14% of a typical barrier) in 24, and that much higher in 11. Only 10 of the lower ones were converged saddles that lead to the products, and those were at most 0.5 eV lower.", "As a test of the program alone, VASP made r²SCAN+rVV10 single points on the same structures for 1099 steps of smaller fragments without spin. Its barriers differed from our DFT code's by a mean 0.004 eV (0.6% of their mean size), and by at most 0.03."], "outcome": "The top is a saddle that was converged on DFT's forces, with a negative curvature along its mode. DFT relaxations from its two sides gave the structures before and after it. Those could stop at 0.05 eV/Å, so either may be a shelf and no true minimum.", "top_above_the_reactants_eV": {"rev-vdW-DF2": 0.96, "r²SCAN+rVV10": 1.03, "optB88-vdW": 0.93, "RPBE": 0.88, "range": "0.15 eV, 16% of their mean size (0.10 eV without RPBE)"}, "reaction_energy_eV": {"rev-vdW-DF2": 0.27, "r²SCAN+rVV10": 0.31, "optB88-vdW": 0.24, "RPBE": 0.15, "range": "0.16 eV, 66% of their mean size (0.07 eV without RPBE)", "signs": "agree"}, "rates": {"about": "By transition-state theory, at kT/h over the highest in free energy of the top and the two sides, with no tunnelling, diffusion or count of equivalent paths. Where two fragments meet, a constant is per site, and is to be multiplied by both coverages. The adsorbate's atoms vibrate harmonically on a rigid slab, with imaginary modes and those under 50 cm⁻¹ raised to that, which understates the entropy of what is loosely bound.", "°C": [200, 300, 400], "forward": {"rev-vdW-DF2_zero_point_change_to_the_top_eV": -0.03, "rev-vdW-DF2_prefactor_over_the_top_at_300_°C_per_s": "1.3e+13", "log10_rate_constant_per_s": {"rev-vdW-DF2": [3.1, 4.9, 6.1], "r²SCAN+rVV10": [2.4, 4.4, 5.7], "optB88-vdW": [3.5, 5.2, 6.4], "RPBE": [4.0, 5.6, 6.7], "range": [1.6, 1.2, 1.0], "range_without_RPBE": [1.1, 0.8, 0.7]}}, "backward": {"rev-vdW-DF2_zero_point_change_to_the_top_eV": -0.02, "rev-vdW-DF2_prefactor_over_the_top_at_300_°C_per_s": "7.6e+12", "log10_rate_constant_per_s": {"rev-vdW-DF2": [5.7, 6.9, 7.9], "r²SCAN+rVV10": [5.4, 6.8, 7.7], "optB88-vdW": [5.7, 7.0, 7.9], "RPBE": [5.3, 6.6, 7.6], "range": [0.4, 0.4, 0.3], "range_without_RPBE": [0.3, 0.2, 0.2]}}}, "in_rev-vdW-DF2": {"apart": {"MoO(acac)*": "Mo to 4 Mo; C to 1 Mo (×2); O to 3 Mo (×2); C to 2 Mo", "Mo(acac)*": "Mo to 4 Mo; C to 1 Mo (×2); O to 2 Mo; C to 2 Mo", "O*": "O to 3 Mo"}, "along_the_path": {"before": {"eV_against_the_top_on_the_structures_mesh": -0.94, "parting_Mo1–O16_Å": 2.07, "bonded": "Mo to 4 Mo; C to 1 Mo (×2); O to 2 Mo; C to 2 Mo; O to 3 Mo"}, "top": {"eV_against_the_top_on_the_structures_mesh": 0.0, "parting_Mo1–O16_Å": 2.99, "bonded": "Mo to 4 Mo; C to 1 Mo (×2); O to 2 Mo (×2); C to 2 Mo"}, "after": {"eV_against_the_top_on_the_structures_mesh": -0.6, "parting_Mo1–O16_Å": 3.7, "bonded": "Mo to 4 Mo; C to 2 Mo (×2); O to 2 Mo; C to 1 Mo; O to 3 Mo"}}, "at_the_top": {"bonds_to_the_slab_Å": {"Mo1–Mo(s)": [2.45, 2.52, 2.65, 3.05], "C6–Mo(s)": [2.26], "O7–Mo(s)": [2.14, 2.18], "C8–Mo(s)": [2.39, 2.41], "C10–Mo(s)": [2.41], "O16–Mo(s)": [2.0, 2.03]}, "own_bonds_Å": {"C2–C6": 1.51, "C6–O7": 1.41, "C6–C8": 1.48, "Mo1–C10": 2.41, "C8–C10": 1.49, "C10–C11": 1.52, "Mo1–O15": 1.95, "C10–O15": 1.38}, "bader_charge_e": -2.18, "bader_charges_e": {"Mo1": 0.51, "C2": 0.03, "C6": 0.28, "O7": -1.09, "C8": -0.29, "C10": 0.34, "C11": 0.03, "O15": -1.02, "O16": -1.09}, "work_function_eV": {"clean": 4.84, "with_it": 4.4}, "d_band_centre_of_the_bonded_atoms_when_clean_eV": -0.21, "largest_move_of_a_slab_atom_Å": 0.24, "wavenumbers_cm-1": "250i 75 86 109 135 147 169 180 200 201 210 224 260 330 346 385 392 432 436 466 514 593 628 722 790 884 935 964 990 1005 1067 1105 1156 1200 1288 1347 1351 1406 1413 1421 1422 2902 2913 2930 2968 2991 3012 3034", "structure_Å": "Mo1 0.00 0.00 1.92; C2 -3.76 4.31 3.16; H3 -4.65 4.92 2.92; H4 -3.96 3.78 4.11; H5 -2.91 4.99 3.31; C6 -3.47 3.32 2.06; O7 -4.60 2.55 1.70; C8 -2.16 2.63 2.09; H9 -1.37 3.29 2.46; C10 -1.92 1.26 2.63; C11 -3.03 0.50 3.33; H12 -2.77 -0.56 3.41; H13 -3.13 0.90 4.36; H14 -4.00 0.58 2.83; O15 -0.72 1.16 3.31; O16 1.06 -2.72 1.26; Mo(s) -0.82 -1.45 0.03; Mo(s) -1.69 1.15 0.24; Mo(s) 2.02 -1.37 0.09; Mo(s) 1.07 1.15 0.04; Mo(s) -2.59 3.75 0.02; Mo(s) -4.38 1.11 0.08; Mo(s) -5.38 3.70 0.07; Mo(s) 0.12 -4.01 0.06"}}, "run_times": ["a search for a fragment's poses with the learned potential PET-MAD (80 atoms): 626 s on 16 vCPUs (AMD EPYC).", "a search for a step's saddles with the learned potential PET-MAD, 2 runs (80 atoms): 464 to 1,013 s each on 16 vCPUs (AMD EPYC).", "rev-vdW-DF2 search for a saddle and its ends in our DFT code, with the learned potential PET-MAD choosing the steps, 4 runs (80 atoms): 465 to 2,384 s each on 16 vCPUs (AMD EPYC, Intel Xeon).", "rev-vdW-DF2 relaxation of a slab in our DFT code (64 atoms): 29 s on 16 vCPUs (AMD EPYC).", "rev-vdW-DF2 single point on a slab in our DFT code, with a search for lower electronic states, 3 runs (64 to 80 atoms): 20 to 329 s each on 16 vCPUs (AMD EPYC).", "r²SCAN+rVV10 single point on a slab in our DFT code, with a search for lower electronic states, 2 runs (64 to 80 atoms): 153 to 166 s each on 16 vCPUs (AMD EPYC, Intel Xeon).", "optB88-vdW single point on a slab in our DFT code, with a search for lower electronic states, 2 runs (64 to 80 atoms): 41 to 92 s each on 16 vCPUs (AMD EPYC, Intel Xeon).", "RPBE single point on a slab in our DFT code, with a search for lower electronic states, 2 runs (64 to 80 atoms): 45 to 57 s each on 16 vCPUs (AMD EPYC).", "searches for saddles and their ends with a learned potential, and not DFT (80 atoms): 7 s on one shared H100.", "rev-vdW-DF2 force constants of an adsorbate by finite differences in our DFT code, 3 runs (80 atoms): 819 to 1,246 s each on 16 vCPUs (Intel Xeon)."]}